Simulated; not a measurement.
{"formula": "MgTe0.756Se0.244", "space_group": "F-43m", "property": "random alloy", "of": {"alloy": "MgTe1-xSex", "x": 0.244}, "method": {"name": "r²SCAN+rVV10 on a special quasirandom cell of 90 atoms, at 0 K and without the entropy of mixing; the gap is HSE06's without spin–orbit coupling, self-consistent on one k-point, plus what a dense mesh adds in the end members, and with degenerate band edges averaged", "program": "The DFT code, and icet 4.0 for the arrangement", "known_error": "In our tests on 14 alloys of tetrahedral semiconductors, the gap (with spin–orbit coupling, where that was calculated) was on average 0.2 eV narrower than the measured one (mostly at low temperature); outside the nitrides the bowing was on average 0.1 eV off, and usually too small; and six alloys' interaction parameters lay on average 0.03 eV from those fitted to phase diagrams, usually above."}, "notes": ["Among measured and predicted phases the hull is of MgTe (P6_3mc) and MgSe (Fm-3m), and lies 6 meV per atom below the end members in this structure, from which the mixing energy is taken.", "The distances are means over each shared site's 4 nearest atoms.", "The formation energy is relative to hcp Mg, trigonal Se and trigonal Te."], "values": {"band_gap_eV": 3.14, "band_gap_with_spin_orbit_eV": 2.92, "gap_type": "direct", "valence_top_at": "Γ", "conduction_bottom_at": "Γ", "gaps_to_the_conduction_edge_at_other_points_eV": {"X": 3.51}, "bowing_at_this_x_eV": 1.49, "end_members_gaps_in_this_structure_eV": {"MgTe": 3.33, "MgSe": 3.67}, "mixing_energy_meV_per_atom": 10.8, "interaction_parameter_eV_per_shared_site": 0.117, "formation_energy_eV_per_atom": -1.121, "density_g_per_cm3": 3.7, "volume_Å3_per_atom": 31.42, "volume_above_vegards_law_percent": -0.2, "mean_nearest_neighbour_distances_Å": {"Mg–Te": 2.78, "Mg–Se": 2.6}}, "structure": {"cell": {"a": 6.311}, "sites": [["Mg", "4a", 0, 0, 0], [{"Te": 0.756, "Se": 0.244}, "4c", 0.25, 0.25, 0.25]], "relaxed_in": "r²SCAN+rVV10", "starting_structure": "one between the relaxed MgTe and MgSe, both begun in the structure of MgTe, which is a calculated one from the Open Quantum Materials Database"}, "ground_state": {"method": "r²SCAN+rVV10", "program": "dft", "energy_above_hull_meV_per_atom": 17}, "notes_on_the_results": {"notes": ["The gap with spin–orbit coupling is HSE06's, less the 0.22 eV that the coupling takes from r²SCAN+rVV10's gap in this cell.", "The structure is the supercell's average, in MgTe's symmetry, and the atoms lie up to 0.27 Å from its sites. A learned potential took the relaxation's first steps, and DFT finished it."]}, "run_times": {"this_property": ["r²SCAN+rVV10 single point, 3 runs (2 atoms): from 2 s (5×5×5 k-mesh) to 6 s (8×8×8 k-mesh) on 4 vCPUs, summing to 12 s.", "r²SCAN+rVV10 relaxation (2 atoms, 5×5×5 k-mesh, 4 steps): 3 s on 4 vCPUs (Intel Xeon 6975P-C).", "r²SCAN+rVV10 single point with band energies, 2 runs (2 atoms, 5×5×5 k-mesh): 2 s (bands at 47 k-points) and 2 s (bands at 11 k-points) on 4 vCPUs (AMD EPYC).", "r²SCAN+rVV10+SOC single point with band energies, 2 runs (2 atoms, 5×5×5 k-mesh): 3 s (bands at 8 k-points) and 3 s (with a search for the band edges over many further k-points) on 4 vCPUs (AMD EPYC).", "The learned potential PET-MAD, first guess at the structure, which DFT may not use (2 atoms): 12 s on 4 vCPUs (AMD EPYC).", "r²SCAN+rVV10 single point, 4 runs (2 atoms): from 4 s (9×9×9 k-mesh) to 10 s (360 k-points) on 4 vCPUs, summing to 27 s.", "r²SCAN+rVV10 relaxation (2 atoms, 6×6×6 k-mesh, 4 steps): 5 s on 4 vCPUs (Intel Xeon).", "r²SCAN+rVV10 relaxation (90 atoms, 2×2×2 k-mesh, 4 steps): 2.8 min on 16 vCPUs (Intel Xeon).", "r²SCAN+rVV10 single point with band energies, 4 runs (2 atoms): from 3 s (6×6×6 k-mesh, bands at 2 k-points) to 5 s (45 k-points, bands at 3 k-points) on 4 vCPUs (Intel Xeon), summing to 16 s.", "r²SCAN+rVV10 single point with band energies (90 atoms, 1 k-point, bands at 4 k-points): 56 s on 16 vCPUs (Intel Xeon).", "The learned potential PET-MAD, relaxations of the shaken end members, with the choice of their supercell (90 atoms): 52 s on 4 vCPUs (AMD EPYC).", "HSE06 single point with band energies, 4 runs (2 atoms, bands at 3 k-points): from 6 s (4×4×4 k-mesh) to 11 s (45 k-points) on 16 vCPUs (Intel Xeon), summing to 32 s.", "icet and the learned potential PET-MAD, search for a special quasirandom structure, and its relaxation to start DFT from (90 atoms): 49 s on 4 vCPUs (AMD EPYC).", "r²SCAN+rVV10+SOC single point with band energies, 2 runs (2 atoms, 45 k-points, bands at 3 k-points): 7 to 8 s each on 4 vCPUs (Intel Xeon).", "r²SCAN+rVV10+SOC single point with band energies (90 atoms, 1 k-point, bands at 1 k-point): 4.0 min on 16 vCPUs (Intel Xeon).", "HSE06 single point with unfolded bands (90 atoms, 1 k-point, bands at 2 k-points): 34 min on 32 vCPUs (Intel Xeon).", "Together these used 21 vCPU-hours.", "Of these, the runs added for a random alloy's supercell (methods run: r²SCAN+rVV10, a learned potential, HSE06, r²SCAN+rVV10+SOC) used 21 vCPU-hours.", "A calculation may also rest on runs that weren't added for it.", "Its runs, timed or not, include those on its pure end members."]}}